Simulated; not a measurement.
{"formula": "Hf3TiN4", "space_group": "Pm-3m", "property": "electric field gradients and quadrupole couplings", "method": {"name": "r²SCAN", "program": "dft", "known_error": "In our tests on 74 crystals, none a known magnet or with a U, 83 quadrupole couplings lay typically 10% from the measured ones, but small ones can be far off, and in four salts with nearly degenerate d orbitals Fe's Mössbauer splittings were mostly 1.6 to 3 times too large."}, "notes": ["The gradients are for atoms at rest. Vzz is the tensor's principal value of largest size. A coupling is the size of eQVzz/h, for the isotope's tabulated quadrupole moment Q (Stone, IAEA, INDC(NDS)-0833, 2021). A site's number counts its element's sites in the structure's order.", "Spin–orbit coupling is left out, which can move the gradients at and beside Hf. In our tests it moved some heavy elements' by next to nothing, and Bi's in Bi₂Se₃ by over half."], "caution": "Some of these results are doubtful; see the notes after them.", "values": {"sites": {"Hf": {"Vzz_1e21_V_per_m2": 1.17, "asymmetry": 0.0, "isotope": "177Hf", "quadrupole_coupling_size_MHz": 95.3, "highest_NQR_line_MHz": 20.4}, "Ti": {"Vzz_1e21_V_per_m2": null}, "N1": {"Vzz_1e21_V_per_m2": -0.02}, "N2": {"Vzz_1e21_V_per_m2": 1.19, "asymmetry": 0.02, "Vzz_axis": "along ⟨100⟩ (towards a neighbouring Ti)", "isotope": "14N", "quadrupole_coupling_size_MHz": 0.589, "highest_NQR_line_MHz": 0.444}}}, "structure": {"cell": {"a": 4.469}, "sites": [["Hf", "3c", 0, 0.5, 0.5], ["Ti", "1a", 0, 0, 0], ["N", "1b", 0.5, 0.5, 0.5], ["N", "3d", 0.5, 0, 0]], "relaxed_in": "r²SCAN", "starting_structure": "an ordered model of a disordered alloy, made by putting other elements into a structure from the Materials Project or the Crystallography Open Database and relaxing it with the learned potential PET-OMat"}, "ground_state": {"method": "r²SCAN", "program": "dft", "energy_above_hull_meV_per_atom": 42, "magnetic_order": "antiferromagnetic"}, "notes_on_the_results": {"notes": ["In 10²¹ V/m², Vzz comes out as +0.27 (asymmetry 0.00) at Ti. That isn't given as a value, since it changes much with the k-points.", "At N1, a coarser mesh of k-points changes the gradient by 56%.", "By Löwdin's projections, N1's p orbital along the axis of Vzz holds 1.42 electrons, and the two across it 1.42 each on average; N2's p orbital along the axis of Vzz holds 1.41 electrons, and the two across it 1.44 each on average. These counts move charge from anions to cations, so they compare only between sites with like neighbours, and to about 0.03 electron. In our tests an imbalance of under 0.2 electron followed the gradient poorly.", "The structure's symmetry would allow no gradient at N1, but the magnetic order, or a distortion too slight to be shown, breaks that symmetry.", "At Hf, a coarser mesh of k-points may change the gradient by up to a quarter, or by 0.04 × 10²¹ V/m² where it is small.", "At N1 the asymmetry comes out as 0.00, with Vzz along ⟨100⟩ (towards a neighbouring Hf), and 14N's coupling and highest NQR line as 0.0083 and 0.0063 MHz. Only Vzz is given as a value, and it shows only that the gradient is near zero, since in a metal so small a one may be mostly the k-mesh's noise.", "The gradients are those of the magnetic state, whose order, uneven filling of the orbitals or slight distortion can give a site a gradient or an asymmetry that the structure's symmetry forbids. Where it makes a site's atoms differ, the largest is given. Vzz runs from +1.04 to +1.17 at Hf. An NQR line leaves out the hyperfine field of that order, which would split it.", "The remaining notes are on the crystal's structure and ground state.", "Only some starts reach its moments, and DFT often gives such a metal moments that the real one lacks, so this one's may not be real.", "Relaxing the crystal in its magnetic order failed or led to another order, so its structure is not its own minimum."]}, "run_times": {"this_property": ["r²SCAN single point with electric field gradients, 2 runs (16 atoms, spin-polarised): 20 s (504 k-points) and 35 s (980 k-points) on 16 vCPUs (AMD EPYC).", "r²SCAN single point (16 atoms, 504 k-points, spin-polarised): 30 s on 16 vCPUs (AMD EPYC).", "Together these used 23 vCPU-minutes."]}}